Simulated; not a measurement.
{"material": "amorphous As₂₇Ge₂₁Si₁₈Se₃₄", "family": "selector and phase-change alloys", "design": {"base": "Se", "second": "As", "second_percent": 27, "third": "Si", "third_percent": 18, "fourth": "Ge", "fourth_percent": 21}, "nominal_atomic_percent": {"As": 27.0, "Ge": 21.0, "Se": 34.0, "Si": 18.0}, "method": "A learned potential (a NEP) cooled 6 melts of about 99 atoms (starting temperature 1200 K) at 0.7 K/ps, under 0.3 GPa, and another, PET-MAD, annealed them. r²SCAN+rVV10 then relaxed each glass's atoms and volume at 0 K. The melts were cooled under a load, which was chosen to bring six trial glasses near their measured densities. So fast a quench leaves more disorder than a real glass has, and the composition may really crystallise or unmix. The cells were relaxed in r²SCAN+rVV10 at one k-point, without spin, first by VASP and then more tightly by our DFT code, which moved a cell's atoms by up to 0.06 Å. The density, the neighbours, the spectrum and HSE06's levels are our DFT code's, of the cells as it left them. The moduli, the formation energy and any dielectric constant are VASP's, of the cells as VASP had left them. A cell counts as relaxed if no force is over 0.15 eV/Å. A learned potential proposes how the ions follow a strain or a field, and directions in which it slides are pinned. That can leave one cell's modulus a fifth too high. The moduli are Voigt's averages, an upper bound. Neighbours are counted within 0.4 Å of the sum of their covalent radii but not across four-membered rings, and their means are over the atoms. The mean bond length averages each kind of bond's median. The formation energy is from the elements' crystals and molecules, whose runs had their own cutoff and k-meshes, with no correction. The electrons' responses are plain r²SCAN's. The spectrum is our DFT code's, of independent electrons on a 2×2×2 mesh, with the empty bands raised by HSE06's shift. Tauc's line is fitted where α is 100,000 to 400,000 per cm. The index is at 1550 nm, from that spectrum alone. The index leaves out the defects' absorption, below the Tauc gap or under 0.25 eV in r²SCAN. From that cut up to the foot of the range of Tauc's fit, or to 0.2 eV above the cut if that is higher, ε₂ is capped by a curve of Tauc's form, (1 − cut/E)², which is scaled to meet the spectrum there, so that ε₂ falls to zero with no step. That shape is a choice. The index's standard error holds the cut and the cap still. A nearly gapless cell's index can be a fifth from the others'. The gap between a cell's HSE06 levels is left out where its gap at Γ in r²SCAN+rVV10 is under 0.25 eV, as such a cell may have a lower state with spin. In plain r²SCAN the mean gap of the cells whose HSE06 gaps are given is 0.64 eV at Γ, but 0.52 eV on the spectrum's mesh, so a gap at Γ can overstate a cell's band gap.", "check_against_measurements": {"summary": "Against measurements on chalcogenide films and glasses, this method's mean error, and its root-mean-square error in a change, were: density 3% low and 4% (32 cases, and 1 with no value); Young's modulus 14% low and 20% (32 cases); index 7% high and 11% (18 cases); dielectric constant κ 4% high and 24% (8 cases, and 2 with no value); Tauc gap 22% low and 29% (27 cases). Over amorphous materials of all sorts, they were 1% high and 2% for 50 bond lengths, and 1% high and 13% for 53 coordination numbers. Between like materials the Tauc gap did no better than predicting no change. There were too few cases to judge dielectric constant κ. No formation energy or thermal conductivity was compared. The check didn't have the cap on the spectrum, or our DFT code's relaxation, spectra and levels, so the errors with those are untested.", "properties": {"density": {"bar": "met", "least_change_taken_as_resolved": "10%"}, "Young's modulus": {"bar": "missed, with an error in a change of 20%, against a bar of 13% and 44% for predicting no change", "least_change_taken_as_resolved": "22%"}, "refractive index": {"bar": "missed, with an error in a change of 11%, against a bar of 3.5% and 22% for predicting no change", "least_change_taken_as_resolved": "13%"}, "mean bond length": {"bar": "missed, with an error in a change of 2.7% among films, against a bar of 2% and 22% for predicting no change", "least_change_taken_as_resolved": "4%"}, "mean coordination number": {"bar": "missed, with an error in a change of 13% (15% among films), against a bar of 10% and 69% for predicting no change", "least_change_taken_as_resolved": "17%"}}, "failed": {"Tauc gap, between like materials": "an error in a change of 29%, against a bar of 9% and 24% for predicting no change"}}, "density_g_per_cm3": {"mean": 4.273, "standard_error": 0.024, "cells": 6}, "youngs_modulus_gpa": null, "refractive_index": {"mean": 3.187, "standard_error": 0.028, "cells": 6}, "static_dielectric_constant": {"mean": 14.721, "standard_error": 0.244, "cells": 3}, "tauc_gap_ev": {"mean": 1.027, "standard_error": 0.056, "cells": 6}, "mean_coordination": {"mean": 3.04, "standard_error": 0.007, "cells": 6}, "mean_bond_length_angstrom": {"mean": 2.415, "standard_error": 0.002, "cells": 6}, "formation_energy_ev_per_atom": {"mean": -0.101, "standard_error": 0.003, "cells": 6}, "reuss_lower_bound_on_youngs_modulus_gpa": null, "neighbours": {"As": {"As": {"number": 1.012, "median_distance_angstrom": 2.481}, "Ge": {"number": 0.931, "median_distance_angstrom": 2.489}, "Se": {"number": 0.125, "median_distance_angstrom": 2.433}, "Si": {"number": 1.012, "median_distance_angstrom": 2.394}}, "Ge": {"As": {"number": 1.192, "median_distance_angstrom": 2.489}, "Ge": {"number": 0.848, "median_distance_angstrom": 2.533}, "Se": {"number": 1.464, "median_distance_angstrom": 2.457}, "Si": {"number": 0.144, "median_distance_angstrom": 2.427}}, "Se": {"As": {"number": 0.099, "median_distance_angstrom": 2.433}, "Ge": {"number": 0.906, "median_distance_angstrom": 2.457}, "Si": {"number": 1.119, "median_distance_angstrom": 2.296}}, "Si": {"As": {"number": 1.514, "median_distance_angstrom": 2.394}, "Ge": {"number": 0.168, "median_distance_angstrom": 2.427}, "Se": {"number": 2.112, "median_distance_angstrom": 2.296}, "Si": {"number": 0.206, "median_distance_angstrom": 2.362}}}, "spectrum": {"note": "Near and below the gap it includes the defect states that so fast a quench leaves. There one cell's transition can dominate, and so coarse a mesh can exaggerate it. Points that those lowest transitions dominate are left out.", "photon_energy_ev": [1.0, 1.5, 2.0, 2.5, 3.0, 3.5, 4.0], "epsilon_2": [1.336, 2.875, 4.406, 6.043, 7.845, 9.56, 10.964]}, "each_cells_hse06_gap_between_levels_at_gamma_ev": [0.938, 1.001, null, 1.191, 0.82, 0.811], "hse06_shift_of_the_spectrum_ev": 0.364, "each_cells_refractive_index": [3.254, 3.176, 3.24, 3.24, 3.121, 3.089], "notes_on_the_results": {"why_null": "Values of youngs_modulus_gpa and reuss_lower_bound_on_youngs_modulus_gpa that aren't known to be sound are left out.", "remarks": ["Cell 3 gave no response to a field. As VASP had left it, its gap in r²SCAN is under 0.25 eV, which is too narrow for a finite field.", "HSE06's highest filled and lowest empty levels at Γ may be a defect's.", "HSE06's shift is how much further apart it puts the six levels on each side of the gap, on average, than r²SCAN does.", "Tauc's line is fitted to the cells' mean r²SCAN spectrum of independent electrons, raised by HSE06's shift, where α is 100,000 to 400,000 cm⁻¹.", "The cells that have a spectrum have a mean density of 4.273 g/cm³.", "The index depends on the place and the shape of its cut. With a linear ramp from 0.2 eV below the cut to 0.2 eV above it, in place of the cap, it would be 3.296."]}, "run_times": ["melt and quench on a learned NEP in LAMMPS, and an anneal on PET-MAD-S 1.6, 6 runs (96 to 101 atoms): 1,351 to 1,449 s each on 4 vCPUs (AMD EPYC).", "r²SCAN+rVV10 relaxation in our DFT code, 6 runs (96 to 101 atoms): 63 to 206 s each on 8 vCPUs (AMD EPYC, Intel Xeon).", "r²SCAN optical spectrum and HSE06 levels in our DFT code, 6 runs (96 to 101 atoms): 93 to 235 s each on 16 vCPUs (AMD EPYC, Intel Xeon)."]}